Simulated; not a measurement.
{"formula": "Ba2CaSnSe4", "space_group": "P2/m", "property": "Seebeck coefficient against doping and temperature", "of": {"carriers": "holes"}, "method": {"name": "Boltzmann equation at a constant relaxation time, on HSE06's bands with spin–orbit coupling, as our own script fitted them to its levels and r²SCAN's", "program": "The DFT code and BoltzTraP2 26.3.1", "known_error": "In our only tests with gaps over 1 eV in r²SCAN, on three oxides and TiCoSb, whose gaps reach 2.2 eV, it fell short of all 14 measured coefficients, typically by a third."}, "notes": ["BoltzTraP2 interpolated the bands from 563 k-points that symmetry leaves distinct, and misses further points near the edges by about 1 meV.", "Each mass is that of one parabolic band with as many holes and the same conductivity or Seebeck coefficient.", "The values without an axis are for grains of all orientations side by side. In so low a symmetry the axes are the conductivity's principal ones, which are found anew at each doping and temperature.", "While one sign of carrier conducts, the coefficient depends on how the relaxation time changes with energy, and not on its length. The second set of values has scattering in proportion to the density of states, which in doped crystals missed measurements by more, nearly always falling short, and sometimes had the wrong sign.", "The highest power factor is sought among the dopings of 10¹⁷ to 10²¹ per cm³ that give the coefficient the carriers' own sign, and leave the Fermi level within 0.5 eV of the gap.", "Doping only moves the Fermi level in the static crystal's bands, which is crude at 10²¹ per cm³. Phonon drag and polarons are left out, and whether the crystal can be so doped or so heated isn't calculated.", "The remaining notes are on the crystal's structure and ground state.", "The gap in r²SCAN+rVV10 is typically 20 to 30% too narrow, by our tests."], "values": {"net_doping_per_cm3": [1e+18, 1e+19, 1e+20, 1e+21], "seebeck_coefficient_microvolt_per_K": {"300 K": [513, 322, 174, 81], "600 K": [671, 474, 286, 125], "900 K": [729, 531, 335, 148]}, "seebeck_coefficient_with_scattering_by_density_of_states_microvolt_per_K": {"300 K": [397, 209, 58, 14], "600 K": [537, 341, 158, 48], "900 K": [628, 430, 239, 101]}, "seebeck_coefficient_by_axis_microvolt_per_K": {"best conducting": {"300 K": [508, 316, 162, 73], "600 K": [658, 461, 274, 116], "900 K": [719, 521, 326, 142]}, "second": {"300 K": [514, 325, 187, 88], "600 K": [684, 486, 298, 130], "900 K": [736, 538, 342, 150]}, "third": {"300 K": [521, 330, 181, 86], "600 K": [681, 484, 295, 132], "900 K": [737, 539, 343, 155]}}, "conductivity_over_relaxation_time_1e18_per_ohm_m_s": {"300 K": [0.046, 0.45, 4.0, 28], "600 K": [0.032, 0.32, 3.0, 23], "900 K": [0.024, 0.24, 2.3, 19]}, "conductivity_over_relaxation_time_by_axis_1e18_per_ohm_m_s": {"best conducting": {"300 K": [0.068, 0.67, 5.9, 36], "600 K": [0.044, 0.43, 4.1, 29], "900 K": [0.031, 0.31, 3.0, 24]}, "second": {"300 K": [0.039, 0.38, 3.4, 29], "600 K": [0.029, 0.29, 2.8, 24], "900 K": [0.023, 0.23, 2.3, 19]}, "third": {"300 K": [0.03, 0.3, 2.7, 21], "600 K": [0.023, 0.23, 2.2, 18], "900 K": [0.018, 0.18, 1.7, 15]}}, "fermi_level_below_the_valence_band_top_eV": {"300 K": [-0.08, -0.01, 0.06, 0.18], "600 K": [-0.25, -0.13, 0.0, 0.15], "900 K": [-0.45, -0.27, -0.09, 0.12]}, "conductivity_mass_in_electron_masses": {"300 K": [0.61, 0.63, 0.7, 0.99], "600 K": [0.88, 0.89, 0.93, 1.2], "900 K": [1.2, 1.2, 1.2, 1.5]}, "seebeck_mass_in_electron_masses": {"300 K": [1.2, 1.2, 1.6, 2.8], "600 K": [2.0, 2.0, 2.1, 2.4], "900 K": [2.1, 2.1, 2.1, 2.0]}, "highest_power_factor_over_relaxation_time_1e10_W_per_m_K2_s": {"300 K": 20, "600 K": 39, "900 K": 45}, "doping_at_that_power_factor_per_cm3": {"300 K": 6e+20, "600 K": 6e+20, "900 K": 7e+20}, "seebeck_coefficient_at_that_power_factor_microvolt_per_K": {"300 K": 103, "600 K": 159, "900 K": 182}, "gap_of_these_bands_eV": 2.11}, "structure": {"cell": {"a": 7.681, "b": 4.445, "c": 7.739, "beta": 109.38}, "sites": [["Ba", "1a", 0, 0, 0], ["Ba", "1f", 0, 0.5, 0.5], ["Ca", "1e", 0.5, 0.5, 0], ["Sn", "1g", 0.5, 0, 0.5], ["Se", "2m", 0.2748, 0, 0.7617], ["Se", "2n", 0.2724, 0.5, 0.2532]], "relaxed_in": "r²SCAN+rVV10", "starting_structure": "a calculated one from the Alexandria database"}, "ground_state": {"method": "r²SCAN+rVV10", "program": "dft", "energy_above_hull_meV_per_atom": 75, "magnetic_order": "none"}, "notes_on_the_results": {"notes": ["The bands are r²SCAN's, corrected by a fit to HSE06's own levels at 38 k-points. Near the edges the fit misses a point that is left out of it by about 3 meV, on average.", "The bands have a gap of 2.11 eV, against a gap of 1.75 eV in r²SCAN with spin–orbit coupling.", "Within 0.3 eV of their top, the valence bands have maxima at the zone-boundary point k = (0, 0, 0.5) (one valley), at the zone-boundary point k = (0.5, 0.5, 0) (one valley, 0.02 eV lower), at a point near k = (0.25, 0.23, −0.25) (4 valleys, 0.10 eV lower), at the zone-boundary point k = (0.5, 0, 0) (one valley, 0.12 eV lower) and further off at other points. Here k is in the reciprocal axes of the conventional cell. Valleys with a barrier of under 15 meV between them count as one."]}, "run_times": {"this_property": ["r²SCAN single point, 2 runs (8 atoms): 8 s (36 k-points) and 13 s (144 k-points) on 4 vCPUs (AMD EPYC).", "r²SCAN single point with band energies, 2 runs (8 atoms, 36 k-points): 13 s (bands at 52 k-points) and 22 s (bands at 95 k-points) on 4 vCPUs (AMD EPYC).", "r²SCAN+SOC single point with band energies, 9 runs (8 atoms, 36 k-points): from 16 s (bands at 8 k-points) to 56 s (bands at 90 k-points) on 16 vCPUs (Intel Xeon), summing to 5.9 min.", "Gaussian-process model of a hybrid's correction to the bands, 3 runs: 1 s each on 4 vCPUs (Intel Xeon), summing to 3 s.", "HSE06+SOC single point with band energies, 2 runs (8 atoms, 18 k-points, light settings): 96 s (bands at 12 k-points) and 3.3 min (bands at 18 k-points) on 16 vCPUs (Intel Xeon).", "BoltzTraP2, band interpolation and Boltzmann transport (8 atoms, 6 bands, 563 irreducible k-points): 4 s on 4 vCPUs (Intel Xeon).", "BoltzTraP2, band interpolation and search for valleys (8 atoms, 6 bands, 563 irreducible k-points): 3 s on 4 vCPUs (Intel Xeon).", "Together these used 3.0 vCPU-hours."]}}